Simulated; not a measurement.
{"step": "SiCl2I* → SiCl2* + I*", "face": "NiSi₂(111)", "about": "Part of a network of reactions for the thermal atomic layer deposition of NiSi2 on itself. The slab was cut from the crystal at rev-vdW-DF2's lattice (a = 5.437 Å), and is 10.9 Å thick, with its lowest 50% of atoms held and Si outermost. In rev-vdW-DF2 it had the lowest surface energy of 18 endings of 9 low-index faces that aren't polar, each in its smallest cell, at chemical potentials midway between those of the film's equilibria with its two neighbouring solids. In rev-vdW-DF2's tests of this slab with Cl, CO and an adatom, a finer k-mesh than the energies' moved an energy of adsorption by up to 0.02 eV (2.5%), a wider cell (where the site was the same) by 0.009 eV (1.1%), and more held layers by 0.01 eV (1.2%), where the percentages are of those energies' mean size.", "method": "Plane-wave PAW DFT in our DFT code. rev-vdW-DF2 made the structures and vibrations, from starts that learned potentials proposed, and r²SCAN+rVV10, optB88-vdW and RPBE are single points on those structures. optB88-vdW is close kin to rev-vdW-DF2, so their agreement shows little, and RPBE has no dispersion, so it binds large fragments too weakly. A star marks what is adsorbed. Each fragment is alone in its cell on a clean face, where a film that grows is crowded and rough. Energies are electronic, with no zero-point energy unless they say so. The slab is Ni36Si72, with its lowest 54 atoms held, in a cell of 1.15 nm² by 27.5 Å, with a dipole correction. Its k-mesh is 2×2 shifted for structures and 3×3 shifted for energies, which are extrapolated from a Gaussian smearing of 0.2 eV. Each energy had a search for lower electronic states. rev-vdW-DF2's also tested for a magnet, and the other methods have spin only where it found one. Wavenumbers are with the slab held still, so by the reduced mass the stretch of a bond to one of its atoms is too low, by up to about half where that atom is much the lighter. Reactants and products are each at their lowest found, and apart, from runs that aren't among those timed here. Atoms count as bonded within 1.22 times the sum of their covalent radii plus 0.1 Å, and hollows of different stacking aren't told apart.", "search": "The learned potential PET-MAD began 18 scans and 40 guesses with the bonds half made, and refined the lowest, which it also tried at 24 other places. Another learned potential climbed from 32 copies of the lowest tops. DFT tried 3 of the lowest paths, and a lower one may exist. Moves between sites and conformers are taken to be faster than the step. One calculator jumped between all these structures, which is the likely cause of any warning on its trajectory's energy.", "known_errors": ["Against 15 barriers of small molecules on Ru, Rh, Ir and NiAl, derived from measurements (three are those of functionals that match molecular beams, one of them RPBE), the mean absolute error was 0.41 eV (46% of the mean size) in rev-vdW-DF2, 0.50 (55%) in r²SCAN+rVV10, 0.35 (39%) in optB88-vdW and 0.16 (18%) in RPBE. On average rev-vdW-DF2 put the 7 from the gas 0.56 eV (77%) too low, the 5 splittings on the surface 0.29 eV (31%) too low and the 3 recombinations 0.28 eV (22%) too high. In rev-vdW-DF2, 29 differences between them of over 0.2 eV (0.87 on average) were 58% off, and 86% had the right sign. So rev-vdW-DF2 missed our pass mark (0.2 eV and 25%, with differences under 50% off and 85% right in sign). RPBE met it. Trends between faces are barely tested. No measured case had a halogen, a precursor or a large ligand, or was on Mo or a silicide.", "A random 162 steps were searched again on PET-MAD alone, about three times as hard and from another seed. In rev-vdW-DF2 its top was over 0.1 eV lower (about 14% of a typical barrier) in 24, and that much higher in 11. Only 10 of the lower ones were converged saddles that lead to the products, and those were at most 0.5 eV lower.", "As a test of the program alone, VASP made r²SCAN+rVV10 single points on the same structures for 1099 steps of smaller fragments without spin. Its barriers differed from our DFT code's by a mean 0.004 eV (0.6% of their mean size), and by at most 0.03."], "outcome": "The top is a saddle that was converged on DFT's forces, with a negative curvature along its mode. DFT relaxations from its two sides gave the structures before and after it. Those could stop at 0.05 eV/Å, so either may be a shelf and no true minimum.", "top_above_the_reactants_eV": {"rev-vdW-DF2": 0.71, "r²SCAN+rVV10": 0.83, "optB88-vdW": 0.77, "RPBE": 0.84, "range": "0.13 eV, 17% of their mean size (0.12 eV without RPBE)"}, "reaction_energy_eV": {"rev-vdW-DF2": -0.02, "r²SCAN+rVV10": 0.03, "optB88-vdW": -0.01, "RPBE": -0.08, "range": "0.11 eV, of values near zero (0.05 eV without RPBE)", "signs": "too near zero to tell"}, "rates": {"about": "By transition-state theory, at kT/h over the highest in free energy of the top and the two sides, with no tunnelling, diffusion or count of equivalent paths. Where two fragments meet, a constant is per site, and is to be multiplied by both coverages. The adsorbate's atoms vibrate harmonically on a rigid slab, with imaginary modes and those under 50 cm⁻¹ raised to that, which understates the entropy of what is loosely bound.", "°C": [200, 300, 400], "forward": {"rev-vdW-DF2_zero_point_change_to_the_top_eV": -0.02, "rev-vdW-DF2_prefactor_over_the_top_at_300_°C_per_s": "3.0e+12", "log10_rate_constant_per_s": {"rev-vdW-DF2": [5.1, 6.4, 7.3], "r²SCAN+rVV10": [3.8, 5.3, 6.4], "optB88-vdW": [4.5, 5.9, 6.9], "RPBE": [3.7, 5.3, 6.4], "range": [1.4, 1.1, 0.9], "range_without_RPBE": [1.3, 1.1, 0.9]}}, "backward": {"rev-vdW-DF2_zero_point_change_to_the_top_eV": -0.01, "rev-vdW-DF2_prefactor_over_the_top_at_300_°C_per_s": "1.6e+12", "log10_rate_constant_per_s": {"rev-vdW-DF2": [4.4, 5.8, 6.8], "r²SCAN+rVV10": [3.8, 5.2, 6.3], "optB88-vdW": [4.0, 5.5, 6.5], "RPBE": [2.5, 4.2, 5.4], "range": [1.9, 1.6, 1.4], "range_without_RPBE": [0.6, 0.6, 0.5]}}}, "in_rev-vdW-DF2": {"apart": {"SiCl2I*": "Si to 1 Si", "SiCl2*": "Si to 2 Si", "I*": "I to 1 Si"}, "along_the_path": {"before": {"eV_against_the_top_on_the_structures_mesh": -0.69, "parting_Si2–I4_Å": 2.48, "bonded": "Si to 1 Si"}, "top": {"eV_against_the_top_on_the_structures_mesh": 0.0, "parting_Si2–I4_Å": 2.78, "bonded": "Si to 1 Ni and 1 Si; I to 1 Si"}, "after": {"eV_against_the_top_on_the_structures_mesh": -0.28, "parting_Si2–I4_Å": 3.76, "bonded": "Si to 1 Ni and 1 Si; I to 1 Si"}}, "at_the_top": {"bonds_to_the_slab_Å": {"Si2–Si(s)": [2.35], "Si2–Ni(s)": [2.71], "I4–Si(s)": [2.74]}, "own_bonds_Å": {"Cl1–Si2": 2.08, "Si2–Cl3": 2.1, "Si2–I4": 2.78}, "bader_charge_e": -0.27, "bader_charges_e": {"Cl1": -0.73, "Si2": 1.47, "Cl3": -0.72, "I4": -0.29}, "work_function_eV": {"clean": 4.74, "with_it": 4.98}, "d_band_centre_of_the_bonded_atoms_when_clean_eV": -2.67, "largest_move_of_a_slab_atom_Å": 0.09, "wavenumbers_cm-1": "43i 18 37 61 90 92 111 123 175 253 443 507", "structure_Å": "Cl1 0.00 0.00 2.93; Si2 1.80 0.06 1.89; Cl3 3.18 1.10 3.09; I4 2.86 -2.39 2.64; Ni(s) 1.64 -0.88 -0.65; Si(s) 1.61 1.44 -0.01; Si(s) 3.55 -2.05 0.02"}}, "run_times": ["a search for a fragment's poses with the learned potential PET-MAD (112 atoms): 668 s on 16 vCPUs (Intel Xeon).", "a search for a step's saddles with the learned potential PET-MAD (112 atoms): 1,374 s on 16 vCPUs (AMD EPYC).", "rev-vdW-DF2 search for a saddle and its ends in our DFT code, with the learned potential PET-MAD choosing the steps, 2 runs (112 atoms): 1,095 to 1,813 s each on 16 vCPUs (Intel Xeon).", "rev-vdW-DF2 relaxation of a slab in our DFT code (108 atoms): 33 s on 16 vCPUs (AMD EPYC).", "rev-vdW-DF2 single point on a slab in our DFT code, with a search for lower electronic states, 3 runs (108 to 112 atoms): 26 to 305 s each on 16 vCPUs (AMD EPYC).", "r²SCAN+rVV10 single point on a slab in our DFT code, with a search for lower electronic states, 2 runs (108 to 112 atoms): 128 to 461 s each on 16 vCPUs (AMD EPYC, Intel Xeon).", "optB88-vdW single point on a slab in our DFT code, with a search for lower electronic states, 2 runs (108 to 112 atoms): 47 to 80 s each on 16 vCPUs (AMD EPYC).", "RPBE single point on a slab in our DFT code, with a search for lower electronic states, 2 runs (108 to 112 atoms): 45 to 97 s each on 16 vCPUs (AMD EPYC, Intel Xeon).", "searches for saddles and their ends with a learned potential, and not DFT (112 atoms): 33 s on one shared H100.", "rev-vdW-DF2 force constants of an adsorbate by finite differences in our DFT code (112 atoms): 397 s on 16 vCPUs (AMD EPYC)."]}